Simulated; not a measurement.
{"formula": "La(SeO3)2", "space_group": "C2/c", "property": "magnetic ground state among collinear orders", "method": {"name": "r²SCAN", "program": "dft", "known_error": "On oxides and halides that come out as metals without a U in our tests, it told rightly whether a magnet has a net moment or is an antiferromagnet in 25 of 44, and gave moments to 32 of 38 that have no magnetic order. Its competing phases and elements may have used any of our builds. Put on one zero, their energies agreed within 0.13 meV per atom in nine of ten, but about one magnetic run in fifty ended in another state."}, "notes": ["The moments are spins alone, and a site's is that within a sphere whose radius is about 0.4 of its atom's shortest bond.", "A label such as O1 counts that element's sites, in the structure's order.", "Without a U, r²SCAN can turn an insulating oxide or halide with moments into a metal.", "r²SCAN can give a metal moments that are too large, or that the real one lacks, and can choose the wrong order."], "caution": "Some of these results are doubtful; see the notes after them.", "values": {"magnetic_order": "antiferromagnetic", "kind_of_order_is_decided_in_this_method": false, "net_moment_μB_per_formula_unit": 0.0, "site_moments_μB": {"Se": [0.03, -0.03], "O1": [0.08, -0.08], "O2": [0.04, -0.04], "O3": [0.19, -0.19]}, "list_of_orders": [{"order": "parallel spins", "energy_meV_per_magnetic_atom": 0}, {"order": "spins opposed in none of the O3–O3 pairs at 2.68 Å and all at 3.72 Å", "energy_meV_per_magnetic_atom": 0.6}, {"order": "the ground state's order (spins opposed in all of the O3–O3 pairs at 2.68 Å and all at 3.72 Å)", "energy_meV_per_magnetic_atom": 0.7}, {"order": "spins opposed in all of the O3–O3 pairs at 2.68 Å and none at 3.72 Å", "energy_meV_per_magnetic_atom": 1.3}]}, "structure": {"cell": {"a": 11.32, "b": 8.053, "c": 7.421, "beta": 124.87}, "sites": [["La", "4e", 0, 0.1579, 0.25], ["Se", "8f", 0.1899, 0.4928, 0.7106], ["O", "8f", 0.0993, 0.333, 0.0844], ["O", "8f", 0.133, 0.0449, 0.6402], ["O", "8f", 0.1852, 0.3867, 0.5068]], "relaxed_in": "r²SCAN", "starting_structure": "a calculated one from the Alexandria database"}, "ground_state": {"method": "r²SCAN", "program": "dft", "energy_above_hull_meV_per_atom": 101}, "notes_on_the_results": {"notes": ["By their coarse meshes of k-points, the list's energies can be several meV off.", "Another structure of this formula, one built by analogy with a form of CeSe₂O₆, in space group P2_1/c, lies 6 meV per atom below the crystal.", "The magnetic order is undecided, since the lowest states are too close to rank with confidence. One of them has a net moment of 1.0 μB per formula unit, and the values are for another. Spins are opposed in all of the O3–O3 pairs at 2.68 Å and in all at 3.72 Å. The spins form alternating (100) layers, 1.2 to 3.4 Å apart.", "This is the lowest state found from ten collinear starts. The list's distances and energies, per magnetic atom, are from rougher runs with fewer k-points, on the structure relaxed from parallel spins. With the full k-points, and relaxed only where that promised a gain, this state lies 1.0 meV per magnetic atom below parallel spins. Relaxing this order promised next to no gain, so its structure is the one to which the parallel start relaxed. The list leaves out the state without moments, which lies at +10.8. The atoms that count as magnetic here are 1/3 of the O."]}}